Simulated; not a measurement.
{"formula": "V6BC3", "space_group": "P2_1/m", "property": "electric field gradients and quadrupole couplings", "method": {"name": "r²SCAN", "program": "dft", "known_error": "In our tests on 74 crystals, 83 quadrupole couplings of various elements lay typically 10% from the measured ones, and within 25% four times in five, though small ones can be far off."}, "notes": ["The gradients are for atoms at rest. Vzz is the tensor's principal value of largest size. A coupling is the size of eQVzz/h, for the isotope's tabulated quadrupole moment Q (Stone, IAEA, INDC(NDS)-0833, 2021). A site's number counts its element's sites in the structure's order."], "caution": "Some of these results are doubtful; see the notes after them.", "values": {"sites": {"V1": {"Vzz_1e21_V_per_m2": -1.86, "asymmetry": 0.25, "isotope": "51V", "quadrupole_coupling_size_MHz": 2.34, "highest_NQR_line_MHz": 0.499}, "V2": {"Vzz_1e21_V_per_m2": -4.44, "asymmetry": 0.42, "isotope": "51V", "quadrupole_coupling_size_MHz": 5.58, "highest_NQR_line_MHz": 1.17}, "V3": {"Vzz_1e21_V_per_m2": 1.97, "asymmetry": 0.99, "isotope": "51V", "quadrupole_coupling_size_MHz": 2.48, "highest_NQR_line_MHz": 0.476}, "V4": {"Vzz_1e21_V_per_m2": -1.91, "asymmetry": 0.29, "isotope": "51V", "quadrupole_coupling_size_MHz": 2.41, "highest_NQR_line_MHz": 0.511}, "V5": {"Vzz_1e21_V_per_m2": -4.6, "asymmetry": 0.17, "isotope": "51V", "quadrupole_coupling_size_MHz": 5.78, "highest_NQR_line_MHz": 1.24}, "V6": {"Vzz_1e21_V_per_m2": -1.32, "asymmetry": 0.24, "isotope": "51V", "quadrupole_coupling_size_MHz": 1.66, "highest_NQR_line_MHz": 0.354}, "B": {"Vzz_1e21_V_per_m2": 0.21, "asymmetry": 0.19, "Vzz_axis": "at 48° to its shortest bond (to V)", "isotope": "11B", "quadrupole_coupling_size_MHz": 0.208, "highest_NQR_line_MHz": 0.104}, "C1": {"Vzz_1e21_V_per_m2": 0.45, "asymmetry": 0.29}, "C2": {"Vzz_1e21_V_per_m2": 0.39, "asymmetry": 0.52}, "C3": {"Vzz_1e21_V_per_m2": 0.89, "asymmetry": 0.84}}}, "structure": {"cell": {"a": 8.405, "b": 2.968, "c": 8.56, "beta": 110.43}, "sites": [["V", "2e", 0.025, 0.25, 0.3874], ["V", "2e", 0.1111, 0.25, 0.9455], ["V", "2e", 0.3887, 0.25, 0.5419], ["V", "2e", 0.5752, 0.25, 0.9065], ["V", "2e", 0.705, 0.25, 0.2459], ["V", "2e", 0.7699, 0.25, 0.7332], ["B", "2e", 0.4451, 0.25, 0.2966], ["C", "2e", 0.0564, 0.25, 0.1581], ["C", "2e", 0.3408, 0.25, 0.9195], ["C", "2e", 0.8151, 0.25, 0.5013]], "relaxed_in": "r²SCAN", "starting_structure": "a calculated one from the Alexandria database"}, "ground_state": {"method": "r²SCAN", "program": "dft", "energy_above_hull_meV_per_atom": 58, "magnetic_order": "none"}, "notes_on_the_results": {"notes": ["By Löwdin's projections, B's p orbital along the axis of Vzz holds 0.92 electrons, and the two across it 0.95 each on average. These counts move charge from anions to cations, so they compare only between sites with like neighbours, and to about 0.03 electron. In our tests an imbalance of under 0.2 electron followed the gradient poorly.", "At V1, V2, V3, V4, V5, V6, C1, C2 and C3, a coarser mesh of k-points may change the gradient by up to a quarter, or by 0.04 × 10²¹ V/m² where it is small.", "Where the asymmetry is near 1, Vzz's sign and axis say little."]}, "run_times": {"this_property": ["r²SCAN single point with electric field gradients, 2 runs (20 atoms): 21 s (450 k-points) and 32 s (968 k-points) on 16 vCPUs (AMD EPYC).", "r²SCAN single point (20 atoms, 450 k-points): 26 s on 16 vCPUs (AMD EPYC).", "Together these used 21 vCPU-minutes."]}}